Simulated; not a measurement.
{"formula": "TiAsTe", "space_group": "Immm", "property": "Seebeck coefficient against doping and temperature", "of": {"carriers": "holes"}, "method": {"name": "Boltzmann equation at a constant relaxation time, on r²SCAN's bands with spin–orbit coupling", "program": "The DFT code and BoltzTraP2 26.3.1", "known_error": "In our tests on six undoped semimetals at 300 K, it had the wrong sign in four, and missed the measured coefficients by 9 to 177 μV/K. In later tests with the DFT code on ScAs and WSi₂, whose bands overlap by over 1 eV, it had the right signs, and missed their small coefficients by up to 7 μV/K. Our only test on a doped crystal whose bands overlap by over 0.1 eV in r²SCAN was Cu₃SbSe₄, which is really a semiconductor, and there it missed measured coefficients by up to 340 μV/K."}, "notes": ["BoltzTraP2 interpolated the bands from 538 k-points that symmetry leaves distinct, and misses further points near the edges by about 3 meV.", "Each mass is that of one parabolic band with as many holes and the same conductivity or Seebeck coefficient. Those are of the holes alone, and count the undoped crystal's own among them.", "The values without an axis are for grains of all orientations side by side.", "While one sign of carrier conducts, the coefficient depends on how the relaxation time changes with energy, and not on its length. The second set of values has scattering in proportion to the density of states, which in doped crystals missed measurements by more, nearly always falling short, and sometimes had the wrong sign. Among undoped semimetals it had the measured sign in CoSi, NbP, NbAs, TaAs and ScAs, but on r²SCAN's bands not in Fe₂VAl.", "Doping only moves the Fermi level in the static crystal's bands, which is crude at 10²¹ per cm³. Phonon drag and polarons are left out, and whether the crystal can be so doped or so heated isn't calculated."], "caution": "Some of these results are doubtful; see the notes after them.", "values": {"net_doping_per_cm3": [1e+18, 1e+19, 1e+20, 1e+21], "seebeck_coefficient_microvolt_per_K": {"300 K": [11, 12, 13, 14], "600 K": [-6, -5, 2, 33], "900 K": [-22, -21, -14, 36]}, "seebeck_coefficient_with_scattering_by_density_of_states_microvolt_per_K": {"300 K": [-4, -4, -5, -17], "600 K": [-14, -14, -15, -24], "900 K": [-25, -25, -25, -27]}, "seebeck_coefficient_by_axis_microvolt_per_K": {"a": {"300 K": [12, 12, 12, 6], "600 K": [9, 9, 12, 28], "900 K": [9, 10, 14, 45]}, "b": {"300 K": [-8, -7, 2, 20], "600 K": [-78, -76, -60, 32], "900 K": [-114, -113, -104, -2]}, "c": {"300 K": [22, 22, 22, 22], "600 K": [28, 29, 32, 41], "900 K": [28, 28, 32, 48]}}, "conductivity_over_relaxation_time_1e18_per_ohm_m_s": {"300 K": [40, 40, 41, 52], "600 K": [44, 44, 44, 54], "900 K": [52, 52, 51, 56]}, "conductivity_over_relaxation_time_by_axis_1e18_per_ohm_m_s": {"a": {"300 K": [61, 61, 63, 73], "600 K": [64, 64, 65, 76], "900 K": [69, 69, 69, 80]}, "b": {"300 K": [21, 21, 21, 29], "600 K": [30, 30, 28, 30], "900 K": [45, 45, 43, 35]}, "c": {"300 K": [36, 36, 38, 55], "600 K": [38, 38, 39, 55], "900 K": [41, 41, 42, 54]}}, "undoped_seebeck_coefficient_microvolt_per_K": {"300 K": 11, "600 K": -6, "900 K": -22}, "undoped_seebeck_coefficient_with_scattering_by_density_of_states_microvolt_per_K": {"300 K": -4, "600 K": -14, "900 K": -25}, "undoped_seebeck_coefficient_by_axis_microvolt_per_K": {"a": {"300 K": 12, "600 K": 8, "900 K": 9}, "b": {"300 K": -8, "600 K": -78, "900 K": -114}, "c": {"300 K": 22, "600 K": 28, "900 K": 28}}, "undoped_conductivity_over_relaxation_time_1e18_per_ohm_m_s": {"300 K": 40, "600 K": 44, "900 K": 52}, "undoped_conductivity_over_relaxation_time_by_axis_1e18_per_ohm_m_s": {"a": {"300 K": 61, "600 K": 64, "900 K": 69}, "b": {"300 K": 21, "600 K": 30, "900 K": 45}, "c": {"300 K": 36, "600 K": 38, "900 K": 41}}, "undoped_carriers_of_each_sign_per_cm3": {"300 K": 2.3e+20, "600 K": 2.9e+20, "900 K": 4.1e+20}, "fermi_level_below_the_valence_band_top_eV": {"300 K": [0.11, 0.11, 0.13, 0.27], "600 K": [0.11, 0.11, 0.12, 0.25], "900 K": [0.1, 0.1, 0.11, 0.23]}, "conductivity_mass_in_electron_masses": {"300 K": [0.37, 0.37, 0.38, 0.58], "600 K": [0.44, 0.44, 0.46, 0.64], "900 K": [0.56, 0.56, 0.57, 0.72]}, "seebeck_mass_in_electron_masses": {"300 K": [1.2, 1.2, 1.1, 0.86], "600 K": [1.1, 1.1, 1.1, 1.2], "900 K": [1.2, 1.2, 1.2, 1.3]}, "highest_power_factor_over_relaxation_time_1e10_W_per_m_K2_s": {"300 K": 1.1, "600 K": 5.8, "900 K": 7.4}, "doping_at_that_power_factor_per_cm3": {"300 K": 1e+21, "600 K": 1e+21, "900 K": 1e+21}, "seebeck_coefficient_at_that_power_factor_microvolt_per_K": {"300 K": 14, "600 K": 33, "900 K": 36}, "overlap_of_these_bands_eV": 0.29}, "structure": {"cell": {"a": 3.597, "b": 5.266, "c": 12.853}, "sites": [["Ti", "4i", 0, 0, 0.3823], ["As", "4g", 0, 0.2469, 0], ["Te", "4j", 0.5, 0, 0.2107]], "relaxed_in": "r²SCAN", "starting_structure": "a measured one from the Crystallography Open Database"}, "ground_state": {"method": "r²SCAN", "program": "dft", "energy_above_hull_meV_per_atom": 14, "magnetic_order": "none"}, "notes_on_the_results": {"notes": ["The undoped crystal's own electrons and holes change the coefficient by 10 μV/K or more up to 10²¹ per cm³ at 300 K, up to 10²¹ at 600 K and up to 10²¹ at 900 K, and the second set's often at heavier doping and lower temperature too. Those values, of which some even have their sign reversed, hang on the overlap, and on giving electrons and holes the same relaxation time. r²SCAN can close a real gap. HSE06 gives these bands no gap.", "The bands have an overlap of 0.29 eV, against an overlap of 0.37 eV without spin–orbit coupling. A narrow gap or an overlap can change much with the method, and these results with it.", "Within 0.3 eV of their top, the valence bands have maxima at the zone-boundary point k = (0, 0, 1) (one valley) and at a point near k = (0.13, 0.2, 1) (4 valleys, 0.01 eV lower). Here k is in the reciprocal axes of the conventional cell. Valleys with a barrier of under 15 meV between them count as one.", "If the real crystal has a gap, even HSE06 may leave it too narrow or closed, since the structure was relaxed without one, which can move the bonds that set it.", "The undoped values hang on the overlap, and the coefficient above all on the assumption that electrons and holes have the same relaxation time. At 300 K the two sets disagree even in its sign, so the bands alone don't settle it.", "The highest power factor is sought among the dopings of 10¹⁷ to 10²¹ per cm³ that give the coefficient the carriers' own sign, and leave the Fermi level within 0.5 eV of the overlap. At 300, 600 and 900 K it is still rising at one of those limits. At 300, 600 and 900 K its coefficient is under 100 μV/K in size, so the carriers' own conduction of heat would leave a poor thermoelectric."]}, "run_times": {"this_property": ["r²SCAN+SOC single point with band energies, 3 runs (6 atoms, 480 k-points): from 21 s (bands at 77 k-points) to 33 s (bands at 236 k-points) on 16 vCPUs (AMD EPYC), summing to 85 s.", "BoltzTraP2, band interpolation and Boltzmann transport (6 atoms, 9 bands, 538 irreducible k-points): 10 s on 4 vCPUs (AMD EPYC).", "BoltzTraP2, band interpolation and search for valleys (6 atoms, 9 bands, 538 irreducible k-points): 8 s on 4 vCPUs (AMD EPYC).", "Together these used 24 vCPU-minutes."]}}